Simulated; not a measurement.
{"formula": "Cs3Cu2MnCl9", "space_group": "P-3m1", "property": "magnetic ground state among collinear orders", "method": {"name": "r²SCAN+U+rVV10 (U = 1.7 eV on Mn)", "program": "dft", "known_error": "On oxides and halides with a U in our tests, it told rightly whether a magnet has a net moment or is an antiferromagnet in 158 of 184, missed measured ordered moments by 0.3 μB on average, and gave an order to 10 of 11 that really have none. Its competing phases and elements may have used any of our builds. Put on one zero, their energies agreed within 0.13 meV per atom in nine of ten, but about one magnetic run in fifty ended in another state."}, "notes": ["The moments are spins alone, and a site's is that within a sphere whose radius is about 0.4 of its atom's shortest bond.", "A label such as Cl1 counts that element's sites, in the structure's order.", "The polarisation is averaged over about 0.1 eV.", "r²SCAN binds monovalent Cu in halides too weakly against divalent Cu and the metal, by 0.3 to 0.5 eV for each Cu atom in our tests against measurement. So it makes the real CuCl, CuBr and CuI unstable, and halides with less Cu too stable."], "caution": "Some of these results are doubtful; see the notes after them.", "structure": {"cell": {"a": 7.006, "c": 8.576}, "sites": [["Cs", "1a", 0, 0, 0], ["Cs", "2d", "1/3", "2/3", 0.3316], ["Cu", "2d", "1/3", "2/3", 0.8401], ["Mn", "1b", 0, 0, 0.5], ["Cl", "3e", 0.5, 0, 0], ["Cl", "6i", 0.1684, 0.8316, 0.6687]], "relaxed_in": "r²SCAN+U+rVV10 (U = 1.7 eV on Mn)", "starting_structure": "a calculated one from the Alexandria database"}, "values": {"magnetic_order": "ferrimagnetic", "kind_of_order_is_decided_in_this_method": true, "net_moment_μB_per_formula_unit": 3.0, "magnetisation_T": 0.096, "site_moments_μB": {"Cu": -0.51, "Mn": 4.32, "Cl1": -0.1, "Cl2": -0.04}, "spin_polarisation_at_fermi_level_percent": 100, "whole_band_gap_of_the_insulating_spin_eV": 3.74, "list_of_orders": [{"order": "parallel spins on Mn with Cu opposed", "energy_meV_per_magnetic_atom": 0}, {"order": "spins opposed in none of the Mn–Mn pairs at 7.01 Å and half at 8.58 Å", "energy_meV_per_magnetic_atom": 13.4}, {"order": "spins opposed in none of the Mn–Mn pairs at 7.01 Å and all at 8.58 Å (0.4 μB on Cu)", "energy_meV_per_magnetic_atom": 36}, {"order": "spins opposed in 2/3 of the Mn–Mn pairs at 7.01 Å and none at 8.58 Å (0.4 μB on Cu)", "energy_meV_per_magnetic_atom": 44}]}, "ground_state": {"method": "r²SCAN+U+rVV10", "program": "dft", "energy_above_hull_meV_per_atom": 25}, "notes_on_the_results": {"notes": ["By their coarse meshes of k-points, the list's energies can be several meV off.", "The crystal's relaxation moved far from the starting structure.", "Spins are parallel out to 4.89 Å, and opposed in all of the Cu–Mn pairs at 4.99 Å and in all at 6.96 Å. The pairs that Cl bridges at over 140° are Cu–Cl–Cu at 4.89 Å (180°), all parallel; and Cu–Cl–Mn at 4.99 Å (179°), all opposed.", "This is the lowest state found from 15 collinear starts. The list's distances and energies, per Cu or Mn atom, are from rougher runs with fewer k-points, on the structure relaxed from parallel spins. With the full k-points, and relaxed only where that promised a gain, the best other state of short period whose large spins aren't parallel (spins opposed in none of the pairs at 7.01 Å and all at 8.58 Å) lies 27 meV per Cu or Mn atom higher. An order that turns over less often, as with two layers up and two down, or unevenly, as with one spin in four, lies closer to parallel spins, at +11.4 meV per Cu or Mn atom with the full k-points, but isn't counted as the best other state. The list leaves out further states, from +48 up.", "The electrons with a U may settle in several states, and this is the lowest that a search found in this cell.", "The ground state's Fermi level lies about 1.0 eV below a gap of about 2.1 eV, with 2 holes between them for every 15 atoms. It is a half-metal, with its gap in the minority spin.", "The crystal comes out as a metal with its U, which suits insulators: a U favours moments, and an order of charges or orbitals that would open a gap can be missed."]}}